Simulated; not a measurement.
{"formula": "KHfS3", "space_group": "C2/c", "property": "refractive index and optical absorption", "method": {"name": "r²SCAN+rVV10 by independent particles, moved to HSE06's gap, without excitons, local fields, phonons or spin–orbit coupling", "program": "dft", "known_error": "In our tests on 54 crystals with direct gaps over 1.2 eV, it missed the refractive index measured below the gap by 3% on average, while Abbe numbers were about a quarter too high, and absorption near the edge was often only half the measured."}, "notes": ["The onsets share the error of HSE06's gap. In our tests on 150 semiconductors to which it gave 1 to 4 eV, HSE06 missed the measured gap by 0.3 eV on average, and was up to about 1 eV too narrow in ionic ones.", "Coordinates of k are in the reciprocal axes of the conventional cell.", "The remaining notes are on the crystal's structure and ground state.", "The gap in r²SCAN+rVV10 is typically 20 to 30% too narrow, by our tests."], "structure": {"cell": {"a": 11.9, "b": 13.625, "c": 6.376, "beta": 91.52}, "sites": [["K", "8f", 0.1643, 0.0919, 0.3717], ["Hf", "4e", 0, 0.4241, 0.25], ["Hf", "4e", 0, 0.697, 0.25], ["S", "8f", 0.076, 0.1312, 0.8411], ["S", "8f", 0.1215, 0.3106, 0.4358], ["S", "8f", 0.1235, 0.4297, 0.9286]], "relaxed_in": "r²SCAN+rVV10", "starting_structure": "a calculated one from the Alexandria database"}, "values": {"refractive_index_at_long_wavelengths": 2.27, "electronic_permittivity": 5.16, "refractive_index_at_589_nm": 2.43, "refractive_index_at_589_nm_by_polarisation": {"at 6° from a": 2.31, "along b": 2.41, "nearly perpendicular to the ab plane": 2.56}, "birefringence_at_long_wavelengths": 0.175, "birefringence_at_589_nm": 0.258, "abbe_number": null, "onset_of_direct_absorption_at_1_per_μm_eV": 2.76, "onset_above_band_gap_eV": 0.13, "onset_of_direct_absorption_at_10_per_μm_eV": 3.32, "direct_absorption_at_589_nm_per_μm": 0, "efficiency_of_an_ideal_solar_cell_0.5_μm_thick_by_direct_absorption_percent": 6.9}, "ground_state": {"method": "r²SCAN+rVV10", "program": "dft", "energy_above_hull_meV_per_atom": 33, "magnetic_order": "none"}, "notes_on_the_results": {"notes": ["Every transition is moved up by 0.66 eV, which makes the least direct gap 2.67 eV, as in HSE06. The band gap in HSE06 is 2.63 eV, and without phonons nothing is absorbed between the two.", "The transition across r²SCAN+rVV10's least direct gap, at a point near k = (0.44, 0, −0.4), is weak: its Kane energy 2|p|²/m is 0.01 eV, as a mean over polarisations. The first transition at that point whose mean Kane energy is 1 eV or more lies 0.80 eV higher.", "Some polarisation reaches 1 per μm at 2.74 eV, and at 3.21 eV all of them do, a spread of 0.47 eV. The first polarisation lies along b and the last at 28° from a, 90° apart. In between, the strongest absorption falls back to 1.8 per μm, at 3.08 eV.", "Up to 10 eV, the mean ε₂, smoothed by 0.1 eV, has peaks of 5.0 at 3.8 eV, 5.3 at 4.6 eV, 6.0 at 7.1 eV and 6.8 at 7.8 eV.", "The mean index rises by 0.1597 from 656 to 486 nm, for an Abbe number of 8.9, which doesn't count, since the crystal absorbs at or near those wavelengths.", "Sunlight (AM1.5G) offers 4.7 mA/cm² above the band gap of 2.63 eV, of which a film 500 nm thick on a mirror, with no reflection at its front, absorbs 3.2. With only the radiative loss of a perfect absorber with that gap, a film's efficiency would be 6.9%."]}, "run_times": {"this_property": ["HSE06 single point with band energies (20 atoms, 24 k-points, bands at 5 k-points): 34 s on 32 vCPUs (Intel Xeon).", "r²SCAN+rVV10 single point with independent-particle optics (20 atoms, 30 k-points, 15-point k-mesh for the optics, 220 bands, k·p interpolation between the k-points): 3.3 min on 4 vCPUs (Intel Xeon).", "r²SCAN+rVV10 single point with independent-particle optics (20 atoms, 30 k-points, 1 k-point for the optics, 56 empty bands): 27 s on 16 vCPUs (Intel Xeon).", "Together these used 39 vCPU-minutes."]}}